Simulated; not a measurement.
{"formula": "SmHoNCl3", "space_group": "C2/m", "property": "electric field gradients and quadrupole couplings", "method": {"name": "r²SCAN+rVV10", "program": "our DFT code", "known_error": "In our tests on 74 crystals, 83 quadrupole couplings of various elements lay typically 10% from the measured ones, and within 25% four times in five, though small ones can be far off."}, "notes": ["The gradients are for atoms at rest. Vzz is the tensor's principal value of largest size. A coupling is the size of eQVzz/h, for the isotope's tabulated quadrupole moment Q (Stone, IAEA, INDC(NDS)-0833, 2021). A site's number counts its element's sites in the structure's order.", "Any hyperfine field from the 4f moments of Sm and Ho is left out.", "The remaining notes are on the crystal's structure and ground state.", "Sm and Ho are calculated as trivalent, with their 4f electrons held in the core, so those moments and levels are left out. Their PAW files are pslibrary's, regenerated with an added f projector that was set by agreement with VASP.", "Sm's empty 4f level may really lie below the conduction band, and narrow the gap.", "The gap in r²SCAN+rVV10 is usually too narrow, unless a real 4f level lies inside it."], "caution": "Some of these results are doubtful; see the notes after them.", "values": {"sites": {"Sm": {"Vzz_1e21_V_per_m2": null}, "Ho": {"Vzz_1e21_V_per_m2": null}, "N": {"Vzz_1e21_V_per_m2": 1.77, "asymmetry": 0.23, "isotope": "14N", "quadrupole_coupling_size_MHz": 0.875, "highest_NQR_line_MHz": 0.706}, "Cl1": {"Vzz_1e21_V_per_m2": 2.46, "asymmetry": 0.22, "Vzz_axis": "along c", "isotope": "35Cl", "quadrupole_coupling_size_MHz": 4.86, "highest_NQR_line_MHz": 2.45}, "Cl2": {"Vzz_1e21_V_per_m2": 3.64, "asymmetry": 0.06, "Vzz_axis": "at 54° to its shortest bond (to Ho)", "isotope": "35Cl", "quadrupole_coupling_size_MHz": 7.2, "highest_NQR_line_MHz": 3.6}, "Cl3": {"Vzz_1e21_V_per_m2": -2.25, "asymmetry": 0.23, "Vzz_axis": "at 66° to its shortest bond (to Sm)", "isotope": "35Cl", "quadrupole_coupling_size_MHz": 4.45, "highest_NQR_line_MHz": 2.25}}}, "structure": {"cell": {"a": 15.362, "b": 3.866, "c": 10.398, "beta": 118.24}, "sites": [["Sm", "4i", 0.1363, 0, 0.2941], ["Ho", "4i", 0.4106, 0, 0.0478], ["N", "4i", 0.4263, 0, 0.8463], ["Cl", "4i", 0.0585, 0, 0.75], ["Cl", "4i", 0.2261, 0, 0.1102], ["Cl", "4i", 0.3416, 0, 0.4831]], "relaxed_in": "r²SCAN+rVV10", "starting_structure": "a calculated one from the Open Quantum Materials Database"}, "ground_state": {"method": "r²SCAN+rVV10", "program": "our DFT code", "energy_above_hull_meV_per_atom": 10, "magnetic_order_without_4f_moments": "none"}, "notes_on_the_results": {"notes": ["In 10²¹ V/m², Vzz comes out as +14.4 (asymmetry 0.94) at Sm and +20.5 (asymmetry 0.47) at Ho. That isn't given as a value, since the 4f electrons are frozen as a round shell, which leaves out their own gradient.", "By Löwdin's projections, Cl1's p orbital along the axis of Vzz holds 1.79 electrons, and the two across it 1.81 each on average; Cl2's p orbital along the axis of Vzz holds 1.78 electrons, and the two across it 1.82 each on average; Cl3's p orbital along the axis of Vzz holds 1.86 electrons, and the two across it 1.81 each on average. These counts move charge from anions to cations, so they compare only between sites with like neighbours, and to about 0.03 electron. In our tests an imbalance of under 0.2 electron followed the gradient poorly.", "Where the asymmetry is near 1, Vzz's sign and axis say little.", "The remaining notes are on the crystal's structure and ground state.", "The crystal's strongest bonds, judged by their lengths, formed layers before its relaxation, and now form a three-dimensional network."]}, "run_times": {"this_property": ["Our DFT code, r²SCAN+rVV10 single point with electric field gradients (12 atoms, 144 k-points): 10 s on 16 vCPUs (Intel Xeon).", "Our DFT code, r²SCAN+rVV10 single point (12 atoms, 144 k-points): 14 s on 16 vCPUs (Intel Xeon).", "Together these used 6.4 vCPU-minutes."]}}